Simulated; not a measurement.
{"formula": "Al8SiO14", "space_group": "Pmc2_1", "property": "large polarons", "method": {"name": "r²SCAN, by Fröhlich's model and Feynman's solution of it, from the band masses, the Born charges and the vibrations at Γ", "program": "dft", "known_error": "In our tests on six simple semiconductors and halides, the electrons' coupling lay within 20% of the value that follows from measurements in five (listed by Devreese, arXiv:cond-mat/0004497) and was half of it in CuCl (whose measured phonon we took from memory), and holes, edges of d or f bands and compounds of Pb, Bi or Po weren't tested."}, "notes": ["Masses are in electron masses, at the polar phonons' energy from each band edge, and α is the Fröhlich coupling. The model leaves out short-range forces, which can trap a carrier whatever its α.", "The remaining notes are on the crystal's structure and ground state.", "The gap in r²SCAN is typically 20 to 30% too narrow, by our tests."], "structure": {"cell": {"a": 2.938, "b": 7.688, "c": 22.99}, "sites": [["Al", "2a", 0, -0.003, 0], ["Al", "2a", 0, 0.0632, 0.1306], ["Al", "2a", 0, 0.1047, 0.7964], ["Al", "2a", 0, 0.4414, 0.6987], ["Al", "2a", 0, 0.4845, 0.825], ["Al", "2b", 0.5, 0.2684, 0.5858], ["Al", "2b", 0.5, 0.2302, 0.2442], ["Al", "2b", 0.5, 0.2459, 0.9108], ["Si", "2a", 0, 0.3737, 0.0292], ["O", "2a", 0, 0.1611, 0.8708], ["O", "2a", 0, 0.1587, 0.1964], ["O", "2a", 0, 0.2028, 0.5352], ["O", "2a", 0, 0.1802, 0.0597], ["O", "2a", 0, 0.3202, 0.7657], ["O", "2a", 0, 0.3447, 0.6295], ["O", "2a", 0, 0.3165, 0.2896], ["O", "2a", 0, 0.3426, 0.9605], ["O", "2b", 0.5, 0.0059, 0.2797], ["O", "2b", 0.5, 0.0523, 0.6199], ["O", "2b", 0.5, 0.0488, 0.964], ["O", "2b", 0.5, 0.4492, 0.8653], ["O", "2b", 0.5, 0.4409, 0.2008], ["O", "2b", 0.5, 0.4699, 0.0471]], "relaxed_in": "r²SCAN", "starting_structure": "a calculated one from the Materials Project"}, "values": {"electron_frohlich_coupling": 2.22, "electron_polaron_binding_meV": 208, "electron_polaron_mass_m_e": 1.1, "hole_frohlich_coupling": null, "hole_polaron_binding_meV": null, "hole_polaron_mass_m_e": null, "mean_longitudinal_polar_phonon_meV": 91}, "ground_state": {"method": "r²SCAN", "program": "dft", "energy_above_hull_meV_per_atom": 104, "magnetic_order": "none"}, "notes_on_the_results": {"notes": ["ε∞ is 2.64 and ε₀ is 6.28, and 1/ε∞ − 1/ε₀, as a mean over directions, is 0.220. The longitudinal polar modes that screen most lie between 51 and 125 meV.", "Electrons, at Γ: the conductivity mass is 0.66, and α uses ⟨√m⟩² = 0.65. Summed over the polar modes, α is 2.22, and with a mean phonon of 91 meV the length √(ħ/2mω) is 8.0 Å. The polaron is bound by 208 meV, and its mass is 1.1. By direction and band, the masses run from about 0.40 to 1.4 or more, so one mass stands for them only roughly.", "Holes, at Γ: by our interpolation, one of their bands is flat, or curves the other way, in some direction, so no mass is given, and the model isn't applied.", "Each band within 0.12 eV of an edge is calculated out to 0.4 Å⁻¹ from it, and interpolated smoothly between the calculated directions. The conductivity mass is from the carriers' mean squared speed in those bands, by Boltzmann's weights. Their kT is set to two fifths of the phonons' energy, so that a parabolic band's current would be carried at that energy.", "For the coupling and the range of masses, a band is taken as a parabola in each direction, which understates α and the polaron's mass where it flattens further out. Where it doesn't reach the phonons' energy, the parabola is fitted where it comes nearest to that, and is rough. In the coupling, a split-off band counts by its Boltzmann factor at 300 K, or is left out if it's over 0.04 eV away and flat in some direction. A polaron's mass is the conductivity mass times the factor that Feynman's whole solution gives for the ellipsoid that best fits its band."]}, "run_times": {"this_property": ["r²SCAN DFPT Γ-point phonons, permittivity and Born charges with their ground state (46 atoms, 24 k-points, further k-points of its own for the field's response): 3.2 min on 16 vCPUs (AMD EPYC).", "r²SCAN single point with band energies (46 atoms, 24 k-points, bands at 56 k-points): 31 s on 16 vCPUs (AMD EPYC).", "Together these used 60 vCPU-minutes."]}}